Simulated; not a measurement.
{"formula": "Y2Fe2Rh2IrB4", "space_group": "Fmmm", "property": "magnetocrystalline anisotropy and orbital moments", "method": {"name": "r²SCAN with spin–orbit coupling, in the projected form, by second variation, summed by tetrahedra", "program": "dft", "known_error": "On 20 ferromagnetic metals in our tests, given their measured structures and orders, it had the measured easy direction for 16 and the anisotropy constant within a factor of two for 10, but another order can reverse its sign. r²SCAN has no unique form for spins that can tilt. On 60 random magnets with small cells, in the DFT code but with smearing, older PAW data and coarser k-meshes, the spin–orbit part in its multicollinear form, which we trust less, differed from the projected form's by a median of 21%, and had the other sign for 6. In the projected form, second variation came within 10% of self-consistent runs for 56 of the 58 of those that had both."}, "notes": ["The anisotropy is for 0 K, and includes the dipolar energy. We haven't tested the orbital moments against measurements.", "The remaining notes are on the crystal's structure and ground state.", "r²SCAN puts the magnetic metals Cr, Fe and Co too low in energy beside many of their compounds, so one that has been made can seem unstable, most of all where that element is among its competing phases."], "caution": "Some of these results are doubtful; see the notes after them.", "values": {"anisotropy_constant_MJ_per_m3": 0.0071, "anisotropy_energy_meV_per_magnetic_atom": 0.0031, "easy_axis": "c", "hard_axis": "b", "direction_is_clear_of_the_k_point_error": false, "orbital_moments_μB": {"spins along c": {"Fe": 0.027}, "spins along a": {"Fe": 0.015}}}, "structure": {"cell": {"a": 5.239, "b": 9.581, "c": 11.06}, "sites": [["Y", "8i", 0, 0, 0.3541], ["Fe", "8f", 0.25, 0.25, 0.25], ["Rh", "8e", 0.25, 0.25, 0], ["Ir", "4a", 0, 0, 0], ["B", "16m", 0, 0.1597, 0.1408]], "relaxed_in": "r²SCAN", "starting_structure": "a calculated one from the Open Quantum Materials Database"}, "ground_state": {"method": "r²SCAN", "program": "dft", "energy_above_hull_meV_per_atom": 65, "magnetic_order": "antiferromagnetic", "kind_of_order_is_decided_in_this_method": false}, "notes_on_the_results": {"notes": ["In the calculated order, spins are parallel out to 2.62 Å, and opposed in all of the Fe–Fe pairs at 4.79 Å and in none at 5.24 Å. The real crystal's pattern can be another.", "Spin–orbit coupling is added to the collinear state by second variation. In r²SCAN the spin moments within atomic spheres are Fe ±0.38 μB.", "The easiest direction comes out as c. Spins along a cost 0.0031 meV per magnetic atom more, and along b, the hardest, 0.0133. The barrier between the first two is K = 0.0071 MJ/m³, to within about 0.0139 from the k-points and how they are summed. K is too near its error, so which direction is easier isn't settled.", "In meV per magnetic atom, the energy along a less that along c is made of −0.0018 from spin–orbit coupling in second variation with smearing, +0.0061 from removing the smearing and −0.0012 from the dipolar fields between the atoms (without a sample's shape). Half the change in each element's spin–orbit energy is Y −0.0026, Fe +0.0035, Rh +0.0005, Ir −0.0076, B +0.0002. That splits what two elements cause together equally between them, and would add up to the first part if second order were exact. Here the shares add up to −0.0059, which is far from it, so they are at best a rough guide to which element causes the anisotropy.", "Orbital moments are means over a site's atoms, projected on orthogonalised (Löwdin) atomic orbitals, in second variation, and positive where parallel to the atom's spin.", "The elements' parts add up to far more than the first part, as second order isn't enough, so second variation may be far off a self-consistent result.", "The dipolar part is summed over the spin density of the run without spin–orbit coupling. It leaves out each atom's field on itself, taking an atom to be all the points that lie nearest to it. With touching spheres as the atoms, it would be −0.0011 meV per magnetic atom, in place of −0.0012.", "In its projected form, r²SCAN sees the spin density only along the direction that is being tested, so a tilt of the spins away from that direction has no exchange field.", "The finest k-mesh has 1,400 points. The directions' energies are summed on it by tetrahedra, which have no smearing but converge more slowly with the k-mesh. The density, the spin and orbital moments and the elements' shares have a Gaussian smearing of 0.1 eV. The PAW data and the cutoff, of 627 eV, are the defaults of the DFT code.", "The remaining notes are on the crystal's structure and ground state.", "The magnetic order is undecided, since the lowest states are too close to rank with confidence. DFT often gives a metal weak moments that the real one lacks, so this one's may not be real."]}, "run_times": {"this_property": ["r²SCAN single point (22 atoms, 175 k-points, spin-polarised): 96 s on 8 vCPUs (Intel Xeon).", "NumPy and SciPy, dipolar sum over the spin density: 10 s on 8 vCPUs (Intel Xeon).", "r²SCAN single point with force-theorem magnetic anisotropy, continued from the converged state (22 atoms, 175 k-points, 1,400-point k-mesh for the non-self-consistent bands, spin-polarised): 13 min on 8 vCPUs (Intel Xeon).", "Together these used 2.0 vCPU-hours."]}}